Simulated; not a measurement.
{"formula": "K2Te2O5", "space_group": "P2_1/c", "property": "refractive index and optical absorption", "method": {"name": "r²SCAN by independent particles, moved to HSE06's gap, without excitons, local fields, phonons or spin–orbit coupling", "program": "dft", "known_error": "In our tests on 54 crystals with direct gaps over 1.2 eV, it missed the refractive index measured below the gap by 3% on average, while Abbe numbers were about a quarter too high, and absorption near the edge was often only half the measured."}, "notes": ["If p, d or f levels of Te form a band edge, spin–orbit coupling mixes them, which can brighten a weak or forbidden transition, though not one that parity forbids, and can shrink the spread between polarisations.", "Coordinates of k are in the reciprocal axes of the conventional cell.", "The remaining notes are on the crystal's structure and ground state.", "The gap in r²SCAN is typically 20 to 30% too narrow, by our tests."], "values": {"refractive_index_at_long_wavelengths": 1.87, "electronic_permittivity": 3.5, "refractive_index_at_589_nm": 1.92, "refractive_index_at_589_nm_by_polarisation": {"at 23° from a": 1.88, "along b": 1.91, "at 27° from c": 1.97}, "birefringence_at_long_wavelengths": 0.088, "birefringence_at_589_nm": 0.097, "abbe_number": 26, "onset_of_direct_absorption_at_1_per_μm_eV": 4.78, "onset_above_band_gap_eV": 0.14, "onset_of_direct_absorption_at_10_per_μm_eV": 4.87, "direct_absorption_at_589_nm_per_μm": 0, "efficiency_of_an_ideal_solar_cell_0.5_μm_thick_by_direct_absorption_percent": 0.0}, "structure": {"cell": {"a": 7.749, "b": 15.253, "c": 5.489, "beta": 94.09}, "sites": [["K", "4e", 0.1188, 0.1814, 0.2363], ["K", "4e", 0.3726, 0.0675, 0.7667], ["Te", "4e", 0.1204, 0.5627, 0.7515], ["Te", "4e", 0.4165, 0.6835, 0.1956], ["O", "4e", 0.0519, 0.146, 0.7264], ["O", "4e", 0.1439, 0.5614, 0.4169], ["O", "4e", 0.3173, 0.6358, 0.8382], ["O", "4e", 0.4335, 0.0904, 0.267], ["O", "4e", 0.4445, 0.2448, 1.0019]], "relaxed_in": "r²SCAN", "starting_structure": "a calculated one from the Materials Project"}, "ground_state": {"method": "r²SCAN", "program": "dft", "energy_above_hull_meV_per_atom": 0, "magnetic_order": "none"}, "notes_on_the_results": {"notes": ["Every transition is moved up by 0.79 eV, which makes the least direct gap 4.76 eV, as in HSE06. The band gap in HSE06 is 4.63 eV, and without phonons nothing is absorbed between the two.", "The transition across r²SCAN's least direct gap, at a point near k = (0.5, 0, −0.37), is weak: its Kane energy 2|p|²/m is 0.19 eV, as a mean over polarisations. The first transition at that point whose mean Kane energy is 1 eV or more lies 0.30 eV higher.", "Some polarisation reaches 1 per μm at 4.76 eV, and at 4.85 eV all of them do, a spread of 0.09 eV. The first polarisation lies along b and the last at 37° from a, 90° apart.", "Up to 12 eV, the mean ε₂, smoothed by 0.1 eV, has peaks of 4.2 at 6.2 eV and 4.1 at 7.0 eV.", "The onsets share the error of HSE06's gap. In our tests on crystals other than halides to which it gave 4 to 6 eV, HSE06 missed 14 measured band gaps by 0.4 eV on average, nearly always too narrow, and 28 edges of absorption by as much, either way."]}, "run_times": {"this_property": ["HSE06 single point with band energies (36 atoms, 8 k-points, bands at 9 k-points): 34 s on 32 vCPUs (AMD EPYC).", "r²SCAN single point with independent-particle optics (36 atoms, 24 k-points, 288 bands, k·p interpolation between the k-points): 58 s on 16 vCPUs (AMD EPYC).", "r²SCAN single point with independent-particle optics (36 atoms, 24 k-points, 1 k-point for the optics, 69 empty bands): 28 s on 16 vCPUs (AMD EPYC).", "Together these used 41 vCPU-minutes."]}}